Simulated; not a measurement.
{"formula": "C16H12Cl4CuN2O5", "space_group": "P-1", "property": "relaxed structure and formation energy", "method": {"name": "r²SCAN+rVV10", "program": "dft", "known_error": "On molecular and organic crystals with hydrogen in our tests, none with a Hubbard U, it put 14 formation energies 0.1 eV per atom below their measured enthalpies, and made volumes 5% too small, on average. Its competing phases and elements may have used any of our builds. Put on one zero, their energies agreed within 0.13 meV per atom in nine of ten, but about one magnetic run in fifty ended in another state."}, "notes": ["The hull is built from a list of measured and predicted phases of these elements, in the same method. Most of those were relaxed by a learned potential and then loosely by DFT, which in a few left the potential's cell as it was.", "In our tests the cohesive energies of 22 transition metals missed by 0.4 eV per atom on average, and a compound carries its elements' errors in proportion.", "The formation energy leaves out zero-point energy, which matters with so much hydrogen.", "The cohesive energy is relative to free atoms, and not to free molecules.", "An organic compound can lie far above the hull and still keep, since its bonds change only over high barriers.", "The groups are judged by their atoms' distances, and leave out bonds to metals.", "A label such as N1 counts that element's sites, in the structure's order.", "The formation energy is relative to N₂ molecules, H₂ molecules, fcc Cu, graphite, O₂ molecules and Cl₂ molecules.", "Our list of phases has no other structure of this formula, so none was compared.", "r²SCAN binds monovalent Cu in oxides too weakly against divalent Cu and the metal, by about 0.1 eV for each Cu atom in our test against measurement. So it makes Cu₂O unstable against CuO and Cu, though the real one is stable. r²SCAN binds monovalent Cu in halides too weakly against divalent Cu and the metal, by 0.3 to 0.5 eV for each Cu atom in our tests against measurement. So it makes the real CuCl, CuBr and CuI unstable, and halides with less Cu too stable.", "Without a U, the gap in r²SCAN+rVV10 of a compound with moments on an open d shell can be several times too narrow.", "r²SCAN+rVV10 can choose the wrong magnetic order, or give one to a crystal that really has none."], "caution": "Some of these results are doubtful; see the notes after them.", "structure": {"cell": {"a": 8.134, "b": 10.712, "c": 11.661, "alpha": 67.34, "beta": 76.93, "gamma": 74.3}, "sites": [["N", "2i", 0.1762, 0.4573, 0.3557], ["N", "2i", 0.3158, 0.2723, 0.5523], ["H", "2i", 0.0176, 0.7589, 0.1445], ["H", "2i", 0.0408, 0.8114, 0.8625], ["H", "2i", 0.0771, 0.8506, 0.2954], ["H", "2i", 0.0847, 0.5034, 0.191], ["H", "2i", 0.1851, 0.7964, 0.5008], ["H", "2i", 0.178, 0.0298, 0.4525], ["H", "2i", 0.1937, 0.0053, 0.595], ["H", "2i", 0.3225, 0.623, 0.6822], ["H", "2i", 0.4298, 0.0714, 0.642], ["H", "2i", 0.4513, 0.3694, 0.7992], ["H", "2i", 0.4165, 0.3317, 0.1578], ["H", "2i", 0.5199, 0.1252, 0.8054], ["Cu", "2i", 0.2355, 0.2498, 0.4146], ["C", "2i", 0.0715, 0.6899, 0.2293], ["C", "2i", 0.0983, 0.1826, 0.1151], ["C", "2i", 0.1029, 0.7406, 0.3126], ["C", "2i", 0.1089, 0.5469, 0.254], ["C", "2i", 0.1656, 0.1483, 0.2394], ["C", "2i", 0.1736, 0.6473, 0.4215], ["C", "2i", 0.2084, 0.5059, 0.4382], ["C", "2i", 0.2151, 0.6875, 0.5134], ["C", "2i", 0.285, 0.4058, 0.5438], ["C", "2i", 0.2911, 0.5915, 0.6133], ["C", "2i", 0.3304, 0.4476, 0.6309], ["C", "2i", 0.3997, 0.1758, 0.6431], ["C", "2i", 0.3912, 0.8269, 0.728], ["C", "2i", 0.4142, 0.3429, 0.7291], ["C", "2i", 0.4505, 0.2079, 0.7339], ["C", "2i", 0.4513, 0.7244, 0.8535], ["O", "2i", 0.1561, 0.2542, 0.2672], ["O", "2i", 0.1521, 0.075, 0.5158], ["O", "2i", 0.2092, 0.0256, 0.3035], ["O", "2i", 0.2367, 0.8875, 0.7302], ["O", "2i", 0.5043, 0.8444, 0.6338], ["Cl", "2i", 0.1311, 0.3456, 0.0033], ["Cl", "2i", 0.1827, 0.0506, 0.0488], ["Cl", "2i", 0.3176, 0.6001, 0.929], ["Cl", "2i", 0.444, 0.8218, 0.9493]], "relaxed_in": "r²SCAN+rVV10", "before_relaxation": {"source": "a measured one from the Crystallography Open Database", "space_group": "P-1", "cell": {"a": 8.27, "b": 10.888, "c": 12.012, "alpha": 67.44, "beta": 77.58, "gamma": 73.78}, "sites": [["N", "2i", 0.1747, 0.4522, 0.3541], ["N", "2i", 0.3082, 0.2741, 0.5489], ["H", "2i", 0.0263, 0.7392, 0.1564], ["H", "2i", 0.0272, 0.8139, 0.8568], ["H", "2i", 0.0766, 0.8264, 0.2879], ["H", "2i", 0.0836, 0.5063, 0.2004], ["H", "2i", 0.1873, 0.7779, 0.4887], ["H", "2i", 0.192, 0.035, 0.458], ["H", "2i", 0.194, 0.009, 0.5816], ["H", "2i", 0.313, 0.6242, 0.6531], ["H", "2i", 0.4132, 0.0893, 0.6509], ["H", "2i", 0.4321, 0.371, 0.7779], ["H", "2i", 0.433, 0.3198, 0.1536], ["H", "2i", 0.481, 0.1482, 0.7955], ["Cu", "2i", 0.2368, 0.2457, 0.4139], ["C", "2i", 0.0716, 0.6808, 0.2276], ["C", "2i", 0.0957, 0.1794, 0.1249], ["C", "2i", 0.1025, 0.7327, 0.3051], ["C", "2i", 0.1075, 0.5398, 0.2542], ["C", "2i", 0.1639, 0.1447, 0.2447], ["C", "2i", 0.1742, 0.6436, 0.4118], ["C", "2i", 0.2062, 0.504, 0.4314], ["C", "2i", 0.2127, 0.6856, 0.4993], ["C", "2i", 0.2814, 0.406, 0.5379], ["C", "2i", 0.2859, 0.5935, 0.5985], ["C", "2i", 0.3223, 0.4501, 0.6208], ["C", "2i", 0.3872, 0.1806, 0.6436], ["C", "2i", 0.3933, 0.8194, 0.7317], ["C", "2i", 0.4009, 0.3478, 0.7199], ["C", "2i", 0.4306, 0.216, 0.7297], ["C", "2i", 0.4458, 0.7217, 0.8563], ["O", "2i", 0.1567, 0.2463, 0.2733], ["O", "2i", 0.1749, 0.0698, 0.513], ["O", "2i", 0.2088, 0.0243, 0.3049], ["O", "2i", 0.247, 0.8903, 0.7292], ["O", "2i", 0.4988, 0.8199, 0.6441], ["Cl", "2i", 0.1288, 0.3388, 0.0178], ["Cl", "2i", 0.18, 0.0528, 0.0584], ["Cl", "2i", 0.3301, 0.5915, 0.9136], ["Cl", "2i", 0.4092, 0.8089, 0.9584]]}}, "values": {"formation_energy_eV_per_atom": -0.327, "energy_above_hull_meV_per_atom": 263, "cohesive_energy_eV_per_atom": 4.94, "band_gap_eV": 1.79, "gap_is_direct": false, "least_direct_gap_eV": 1.8, "density_g_per_cm3": 1.92, "volume_Å3_per_atom": 11.18, "magnetic_order": "ferromagnetic", "kind_of_order_is_decided_in_this_method": false, "net_moment_μB_per_formula_unit": 1.0, "covalent_groups_of_non_metals_per_formula_unit": {"C12H8N2": 1, "C2HCl2O2": 2, "H2O": 1}, "dimensions_of_bonding": 0, "is_polar": false, "nearest_neighbours_Å": {"H–O": 0.99, "H–C": 1.08, "C–O": 1.23, "N–C": 1.33, "C–C": 1.36, "C–Cl": 1.77, "Cu–O": 1.95}, "neighbours": {"N1 and N2": "2 C at 1.33 to 1.36 Å (119° apart) and 1 Cu at 1.98 to 2.01 Å", "H1, H2, H3, H4, H5, H8, H9, H10, H11 and H12": "1 C at 1.08 to 1.09 Å", "H6 and H7": "1 O at 0.99 to 1.00 Å, facing 1 O at 1.64 to 1.71 Å (O–H···O 155 to 173°)", "Cu": "3 O (1 at 1.95, 1 at 1.99 and 1 at 2.13 Å) and 2 N at 1.98 and 2.01 Å", "C1, C3, C8, C10, C14 and C15": "1 H at 1.08 to 1.09 Å and 2 C at 1.36 to 1.43 Å (C–C–C 119 to 121°)", "C2 and C16": "1 H at 1.09 Å, 1 C at 1.54 Å and 2 Cl at 1.77 to 1.78 Å", "C4 and C12": "1 H at 1.08 Å, 1 N at 1.33 Å and 1 C at 1.40 Å (N–C–C 122°)", "C5 and C13": "2 O at 1.23 to 1.27 Å (126 to 128° apart) and 1 C at 1.54 Å", "C6 and C11": "3 C at 1.41 to 1.43 Å", "C7 and C9": "1 N at 1.35 to 1.36 Å and 2 C at 1.41 to 1.42 Å", "O1 and O5": "1 C at 1.25 to 1.27 Å and 1 Cu at 1.95 to 2.13 Å (C–O–Cu 125 to 138°)", "O2": "2 H at 0.99 and 1.00 Å (108° apart) and 1 Cu at 1.99 Å", "O3 and O4": "1 C at 1.23 to 1.25 Å", "Cl1, Cl2, Cl3 and Cl4": "1 C at 1.77 to 1.78 Å"}, "lowest_mixture_of_other_formulas": [{"formula": "C", "share_of_atoms": 0.359}, {"formula": "NH4Cl", "space_group": "P-43m", "share_of_atoms": 0.3, "formation_energy_eV_per_atom": -0.706, "structure_is_from": "the Materials Project"}, {"formula": "(H3O)Cl·2H2O", "space_group": "Cc", "share_of_atoms": 0.157, "formation_energy_eV_per_atom": -1.036, "structure_is_from": "the Materials Project"}, {"formula": "CO2", "space_group": "Pa-3", "share_of_atoms": 0.123, "formation_energy_eV_per_atom": -1.384, "structure_is_from": "the Materials Project"}, {"formula": "Cu3Cl4", "space_group": "I-42m", "share_of_atoms": 0.05, "formation_energy_eV_per_atom": -0.725, "structure_is_from": "OQMD"}, {"formula": "CuCl2", "space_group": "C2/m", "share_of_atoms": 0.011, "formation_energy_eV_per_atom": -0.804, "structure_is_from": "the Materials Project"}], "energy_above_that_mixture_meV_per_atom": 263}, "measured": ["Measured at an unlisted temperature: a = 8.270 Å, b = 10.888 Å, c = 12.012 Å, α = 67.44°, β = 77.58° and γ = 73.78° (Liu et al., Acta Crystallographica E, 2009; COD 2220469). The relaxed volume is 6.1% smaller. In the measured cell, the relaxed fractional coordinates put the farthest atom 0.37 Å from its measured place."], "notes_on_the_results": {"notes": ["DFT reaches this structure both by itself and after a learned potential has taken the relaxation's first steps. No distortion of lower symmetry was looked for, except any that an order of spins or orbitals brings, so the crystal may be unstable against one.", "The lowest orders that were compared lie within 1 meV per magnetic atom of each other, so in this method the crystal would order only below about 10 K, if at all, unless other pairs of spins couple more strongly.", "Its volume ends 6% smaller than in the measured structure from which it began. The calculation leaves out thermal and zero-point expansion.", "The strongest bonds, judged by their lengths, form separate CuC₁₆O₅N₂H₁₂Cl₄ groups, and the shortest contact between those is H–O at 1.64 Å. Between atoms other than H it is O–O at 2.63 Å.", "The magnetic order is undecided, since the lowest states are too close to rank with confidence.", "The band gap is indirect, from Γ to the zone-boundary point k = (0.5, 0.5, 0.5). Both edges of the gap belong to the minority spin. The least direct gap within one spin lies at the zone-boundary point k = (0.5, 0.5, 0.5). Here k is in the reciprocal axes of the conventional cell."]}, "run_times": {"relaxation_and_ground_state": ["The learned potential PET-MAD, first guess at the structure, which DFT may not use (80 atoms): 69 s on 4 vCPUs (AMD EPYC).", "r²SCAN+rVV10 single point, 23 runs: from 11 s (80 atoms, 8 k-points, light settings) to 56 s (160 atoms, 6 k-points, spin-polarised, light settings) on 16 vCPUs (Intel Xeon), summing to 12 min.", "r²SCAN+rVV10 relaxation, 5 runs (80 atoms, spin-polarised): from 34 s (12 k-points, 2 steps) to 2.8 min (60 k-points, 2 steps) on 16 vCPUs (Intel Xeon), summing to 9.2 min.", "r²SCAN+rVV10 single point with band energies, 2 runs (80 atoms, 60 k-points, spin-polarised): 96 s (bands at 22 k-points) and 1.9 min (bands at 39 k-points) on 16 vCPUs (Intel Xeon).", "Together these used 6.8 vCPU-hours."]}}